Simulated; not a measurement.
{"formula": "MnTi2O5", "space_group": "C2/c", "property": "altermagnetism and spin splitting", "method": {"name": "r²SCAN+U (U = 1.7 eV on Mn and 1.4 eV on Ti)", "program": "dft", "known_error": "Its classing of a given order agreed with a second analysis for all 137 antiferromagnets in our tests, and r²SCAN overstated the largest splitting by 40% in the one metal that we set against photoemission (Yang et al., arXiv:2405.12575)."}, "notes": ["The remaining notes are on the crystal's structure and ground state.", "In our tests on oxides of divalent Mn or Ni, the gap in r²SCAN with a U was mostly too narrow, by up to 1.8 eV.", "r²SCAN+U can choose the wrong magnetic order, or give one to a crystal that really has none."], "caution": "The crystal's structure or ground state is in some doubt; see the notes after the results.", "structure": {"cell": {"a": 10.017, "b": 5.297, "c": 7.09, "beta": 110.13}, "sites": [["Mn", "4a", 0, 0, 0], ["Ti", "8f", 0.1337, 0.4863, 0.2178], ["O", "4e", 0, 0.2264, 0.25], ["O", "8f", 0.0866, 0.362, 0.9434], ["O", "8f", 0.1984, 0.1801, 0.6704]], "relaxed_in": "r²SCAN+U (U = 1.7 eV on Mn and 1.4 eV on Ti)", "starting_structure": "a calculated one from the Open Quantum Materials Database"}, "values": {"is_altermagnet": true, "largest_spin_moment_within_a_sphere_μB": 4.18, "wave_type": "d", "mean_splitting_in_the_top_1_eV_of_filled_states_eV": 0.056, "mean_splitting_in_the_bottom_1_eV_of_empty_states_eV": 0.029, "largest_splitting_in_those_filled_states_eV": 0.262, "is_clearly_below_other_sorts_of_order": true, "best_other_order_less_best_altermagnet_meV_per_magnetic_atom": 1.1}, "ground_state": {"method": "r²SCAN+U", "program": "dft", "energy_above_hull_meV_per_atom": 35, "magnetic_order": "antiferromagnetic"}, "notes_on_the_results": {"notes": ["In the calculated order, spins are opposed in all of the Mn–Mn pairs at 3.54 Å. The real crystal's pattern can be another.", "It is an altermagnet, of d-wave type. No translation or inversion takes one spin's atoms to the other's, but a twofold rotation does. So the two spins' bands are split, with a sign that changes across two surfaces through Γ. Of the orders that were searched, the best that isn't an altermagnet lies 1.1 meV per Mn higher. That compares the best order of each sort on the structure and k-points of the search's rougher runs, and so leaves out what each gains by relaxing. The two oppose about the same shares of the near pairs of spins, so a list of orders by those shares may show them as one. An order that alternates from cell to cell is no altermagnet. For each of the 5 distinct ways to double the cell, the one that is most like this order was also run, with no atom moved from this order's own relaxed structure. The lowest of those, which alternates across the (100) planes, lies 1.1 meV per Mn higher. The energy that is given for the best other order counts the lowest of the doubled cells too.", "The splittings leave out spin–orbit coupling, and are between each band and the same band of the other spin at its k-point. A mean splitting is over a mesh of 1,009 k-points that is skewed to keep off the planes where symmetry allows no splitting. The largest splitting found in the top 1 eV of the filled states is 0.26 eV, between −0.27 and −0.01 eV from the valence top, at a point near k = (0.67, 0.28, −0.22). Bands are paired in order of energy, which understates a splitting where they cross. Here k is in the reciprocal axes of the conventional cell.", "The remaining notes are on the crystal's structure and ground state.", "Another structure of this formula, one built by analogy in space group Cmcm, lies 19 meV per atom below the crystal."]}, "run_times": {"this_property": ["r²SCAN+U single point with band energies (16 atoms, 245 k-points, bands at 504 k-points, spin-polarised): 49 s on 16 vCPUs (AMD EPYC).", "r²SCAN+U single point, 6 runs (spin-polarised): from 13 s (16 atoms, 120 k-points) to 24 s (32 atoms, 60 k-points) on 16 vCPUs (AMD EPYC), summing to 1.8 min.", "Together these used 42 vCPU-minutes."]}}